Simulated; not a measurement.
{"molecule": "B(CH2Ph)Cl2", "what": "The cross section and rate for the ionisation of (benzyl)dichloroborane by electrons, with its polarisability, in the gas", "formula": "C7H7BCl2", "ligands": {"CH2Ph": "benzyl"}, "about": "Each species is calculated as one molecule in vacuum, in its lowest form found. Molecules are chosen to fill series, and some have never been made.", "series": ["The ions of M(CH2Ph)Cl2, in the gas", "The ions of BCl2X, in the gas"], "method": {"structure": "The lowest form found of the neutral, a singlet, from starts that the learned potential OrbMol-v2 proposed. It was relaxed in ωB97X-D3(BJ), in PySCF.", "cross_section": "The binary-encounter-Bethe (BEB) model of Kim and Rudd (Phys. Rev. A 50, 3954), a formula with no fitted constant, on the binding and kinetic energies of Hartree–Fock orbitals from PySCF 2.15.1. Those are in def2-TZVP. The level with the largest share (99%) of the orbital that ωB97X-D3(BJ)'s ion lacks is moved to ωB97M-V's vertical ionisation energy, as is any that lies above that, and the others keep Hartree–Fock's energies, which are often too deep. The rates depend strongly on those levels, so they're rougher than the peak. It's the total over all the ions that a collision gives, but leaves out excitation followed by autoionisation. Orbitals of like energies are listed together. Atoms beyond Ne have that basis uncontracted, and SBKJC core potentials, after Huo and Kim (Chem. Phys. Lett. 319, 576). Ionisation from those cores is left out.", "on_G₀W₀'s_levels": "The same sum, on ωB97X-D3(BJ)'s orbitals in that basis, with their binding energies from PySCF's G₀W₀ (density-fitted, by analytic continuation), and with no level moved. Each estimates a band of the photoelectron spectrum, without spin–orbit coupling, though beyond about 20 eV a real band often breaks up into satellites. Levels that DFT puts deeper than 40 eV only keep DFT's energies, and are marked so. A level's make-up is Löwdin's, in the free atoms' orbitals.", "dipole_and_polarisability": "ωB97M-V without its VV10 term, in PySCF, with all electrons in x2c-TZVPPall and diffuse functions. The polarisability is the electronic part alone, from the dipole in small static fields."}, "checks_against_measurements": ["On 13 measured peak cross sections of main-group molecules (etchants, CO2 and halides of Si, Ga, Ge and Sn), BEB on Hartree–Fock's levels is off by a mean of 1.54 Å² (20.6%), and it misses the limits that were set beforehand (20% in values, 50% in their differences, and 85% of those with the right sign). Its mean signed error is -9.8%, and its largest is 3.71 Å². Its differences between related molecules are 38% off, and 10 of the 11 that are clearly not zero have the right sign. On those 13, BEB on G₀W₀'s levels is off by 22.7%, and misses the limits too. On 7 more (alcohols, oxides of nitrogen and C2H2), which are too few to judge, the two are off by 12.5% and 20.6%, or 16.1% and 19.5% with a rough value for SiMe4.", "The rates, and the cross sections away from the peak, aren't checked.", "On 240 measured photoelectron bands up to 20 eV, of 50 small closed-shell molecules with no metal (matched in order), G₀W₀ is off by a mean of 0.24 eV (1.6%) and at most 1.0 eV, which passes the limit of 3% that was set beforehand. On 58 measured first bands of closed shells, many with heavy atoms, G₀W₀ is off by a mean of 0.15 eV (1.3%) and at most 0.5 eV, which passes the limit of 3% that was set beforehand. Radicals' aren't checked.", "On 16 measured polarisabilities (of hydrides, halides, three metallocenes and OsO4), ωB97M-V is off by a mean of 0.31 Å³ (3.6%), which passes the limit of 6% that was set beforehand, as do its trends. It had no case like this one, so this counts as unchecked."], "vertical_ionisation_energy_eV": {"ωB97M-V": 8.9, "PBE0-D3(BJ)": 8.81, "r²SCAN-D4": 8.71, "B2GP-PLYP-D3(BJ)": 8.96, "CCSD(T)": 9.07}, "Hartree–Fock_orbitals_[binding_eV,kinetic_eV,electrons]": [[9.0, 29.7, 2, "moved to the ionisation energy"], [9.3, 28.0, 2], [12.3, 25.8, 2], [12.4, 29.6, 2], [12.7, 23.7, 2], [13.4, 35.3, 4], [13.6, 24.1, 2], [14.1, 26.0, 2], [14.5, 29.6, 2], [15.6, 31.1, 2], [16.0, 26.7, 2], [16.0, 30.9, 4], [17.5, 33.8, 4], [18.4, 27.9, 2], [19.0, 26.7, 2], [21.9, 38.8, 2], [22.6, 38.2, 2], [25.7, 39.1, 2], [27.7, 42.1, 2], [28.7, 38.9, 2], [29.9, 15.6, 2], [31.1, 19.3, 2], [31.6, 36.0, 2], [209.8, 296.8, 2], [305.9, 435.9, 14]], "BEB_cross_section_Å²": {"10 eV": 0.318, "12 eV": 1.04, "15 eV": 3.01, "20 eV": 7.7, "30 eV": 14.8, "50 eV": 20.9, "70 eV": 22.2, "100 eV": 21.5, "200 eV": 17.0, "500 eV": 9.9, "1000 eV": 5.98}, "its_peak": {"eV": 74, "Å²": 22.2}, "BEB_rate_coefficient_for_Maxwellian_electrons_m³_per_s": {"kT = 2 eV": {"value": 5.9e-16, "with_the_methods'_highest_and_lowest_ionisation_energies": [5.6e-16, 6.3e-16]}, "kT = 3 eV": {"value": 4.5e-15, "with_the_methods'_highest_and_lowest_ionisation_energies": [4.3e-15, 4.6e-15]}, "kT = 5 eV": {"value": 2.8e-14, "with_the_methods'_highest_and_lowest_ionisation_energies": [2.8e-14, 2.9e-14]}, "kT = 10 eV": {"value": 1.5e-13, "with_the_methods'_highest_and_lowest_ionisation_energies": [1.5e-13, 1.5e-13]}}, "on_G₀W₀'s_levels": {"G₀W₀_levels_[binding_eV,kinetic_eV,electrons,make-up]": [[9.0, 32.1, 2, "92% C 2p"], [9.3, 30.1, 2, "98% C 2p"], [11.6, 26.4, 2, "94% Cl 3p"], [11.6, 30.8, 2, "57% Cl 3p, 37% C 2p"], [12.0, 24.1, 2, "99% Cl 3p"], [12.3, 36.5, 4, "63% C 2p, 22% H 1s"], [12.9, 25.4, 4, "46% C 2p, 38% Cl 3p"], [13.5, 30.7, 2, "41% C 2p, 30% Cl 3p"], [14.2, 32.1, 2, "64% C 2p"], [14.7, 26.0, 2, "48% C 2p, 25% Cl 3p"], [14.7, 32.0, 4, "55% C 2p, 22% Cl 3p"], [15.8, 33.5, 4, "57% C 2p, 22% H 1s"], [16.9, 28.1, 2, "40% Cl 3p, 22% C 2p"], [17.3, 27.3, 2, "56% C 2p, 21% H 1s"], [19.3, 39.3, 2, "52% C 2p, 28% C 2s"], [19.8, 38.7, 2, "53% C 2p, 29% C 2s"], [22.2, 40.2, 2, "47% C 2s, 27% C 2p"], [23.6, 42.9, 2, "59% C 2s, 27% C 2p"], [24.4, 39.5, 2, "57% C 2s, 23% C 2p"], [25.3, 15.7, 2, "78% Cl 3s, 20% B 2p"], [26.3, 29.4, 2, "39% C 2s, 33% Cl 3s"], [26.6, 26.6, 2, "37% Cl 3s, 35% C 2s"], [189.1, 296.4, 2, "99% B 1s", "DFT's"], [279.9, 435.4, 14, "99% C 1s", "DFT's"]], "BEB_cross_section_Å²": {"10 eV": 0.274, "12 eV": 1.03, "15 eV": 3.75, "20 eV": 9.4, "30 eV": 17.5, "50 eV": 23.9, "70 eV": 25.1, "100 eV": 24.2, "200 eV": 18.9, "500 eV": 10.9, "1000 eV": 6.58}, "its_peak": {"eV": 71, "Å²": 25.1}, "BEB_rate_coefficient_for_Maxwellian_electrons_m³_per_s": {"kT = 2 eV": 6.6e-16, "kT = 3 eV": 5.3e-15, "kT = 5 eV": 3.4e-14, "kT = 10 eV": 1.8e-13}, "agreement": "Its first level, at 9.01 eV, is 1% above ωB97M-V's vertical ionisation energy. Its peak is 13% above that on Hartree–Fock's levels, and its rate at kT = 3 eV is 18% above theirs."}, "in_ωB97M-V": {"dipole_moment_D": 1.28, "mean_polarisability_Å³": 18.1}, "atoms_in_ωB97X-D3(BJ)_Å": "B 0.000 0.000 0.000; C 1.053 -0.413 3.079; C 0.893 -1.203 4.218; C 0.990 -2.592 4.128; C 1.246 -3.186 2.891; C 1.405 -2.396 1.753; C 1.317 -1.000 1.834; C 1.447 -0.141 0.585; H 0.973 0.676 3.155; H 0.694 -0.728 5.183; H 0.865 -3.212 5.021; H 1.324 -4.274 2.811; H 1.602 -2.867 0.785; H 1.860 0.844 0.847; H 2.116 -0.628 -0.139; Cl -1.058 1.295 0.516; Cl -0.633 -1.178 -1.130", "run_times": ["ωB97X-D3(BJ) relaxations of a neutral species, with its vibrations, and its single points in four functionals and with spin–orbit coupling, and its ions at that structure, its Hartree–Fock orbitals and its dipole in small fields, in PySCF (17 atoms): 1,033 s on 8 vCPUs (AMD EPYC).", "ωB97X-D3(BJ) single points of a neutral and its cation, with the neutral's Hartree–Fock orbitals and G0W0 levels, in PySCF (17 atoms): 199 s on 8 vCPUs (AMD EPYC)."]}